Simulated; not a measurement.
{"formula": "MgIr3B4", "space_group": "Cmcm", "property": "electric field gradients and quadrupole couplings", "method": {"name": "r²SCAN", "program": "dft", "known_error": "These runs use's own PAW data, which differ from the ground state's."}, "notes": ["The gradients are for atoms at rest. Vzz is the tensor's principal value of largest size. A coupling is the size of eQVzz/h, for the isotope's tabulated quadrupole moment Q (Stone, IAEA, INDC(NDS)-0833, 2021). A site's number counts its element's sites in the structure's order.", "Spin–orbit coupling is left out, which can move the gradients at and beside Ir. In our tests it moved some heavy elements' by next to nothing, and Bi's in Bi₂Se₃ by over half."], "caution": "Some of these results are doubtful; see the notes after them.", "structure": {"cell": {"a": 3.122, "b": 11.458, "c": 9.61}, "sites": [["Mg", "4a", 0, 0, 0], ["Ir", "4c", 0, 0.4837, 0.25], ["Ir", "8f", 0, 0.3005, 0.6099], ["B", "4c", 0, 0.1302, 0.25], ["B", "4c", 0, 0.8522, 0.25], ["B", "8f", 0, 0.3416, 0.1057]], "relaxed_in": "r²SCAN", "starting_structure": "a calculated one from the Open Quantum Materials Database"}, "values": {"sites": {"Mg": {"Vzz_1e21_V_per_m2": 1.31, "asymmetry": 0.05, "isotope": "25Mg", "quadrupole_coupling_size_MHz": 6.29, "highest_NQR_line_MHz": 1.88}, "Ir1": {"Vzz_1e21_V_per_m2": 9.7, "asymmetry": 0.63, "Vzz_axis": "along a", "isotope": "191Ir", "quadrupole_coupling_size_MHz": 191, "highest_NQR_line_MHz": 102}, "Ir2": {"Vzz_1e21_V_per_m2": -19.3, "asymmetry": 0.53, "Vzz_axis": "towards a neighbouring B", "isotope": "191Ir", "quadrupole_coupling_size_MHz": 382, "highest_NQR_line_MHz": 199}, "B1": {"Vzz_1e21_V_per_m2": -0.88, "asymmetry": 0.87, "isotope": "11B", "quadrupole_coupling_size_MHz": 0.861, "highest_NQR_line_MHz": 0.482}, "B2": {"Vzz_1e21_V_per_m2": -1.24, "asymmetry": 0.22, "isotope": "11B", "quadrupole_coupling_size_MHz": 1.22, "highest_NQR_line_MHz": 0.614}, "B3": {"Vzz_1e21_V_per_m2": -1.25, "asymmetry": 0.13, "isotope": "11B", "quadrupole_coupling_size_MHz": 1.23, "highest_NQR_line_MHz": 0.616}}}, "ground_state": {"method": "r²SCAN", "program": "dft", "energy_above_hull_meV_per_atom": 42, "magnetic_order": "none"}, "notes_on_the_results": {"notes": ["By Löwdin's projections in the DFT code, Ir1's d orbitals hold 7.93 electrons, and dxy + dx²−y² − (dxz + dyz)/2 − dz² is −0.09, with z along the axis of Vzz; Ir2's d orbitals hold 7.82 electrons, and dxy + dx²−y² − (dxz + dyz)/2 − dz² is +0.12, with z along the axis of Vzz. These counts move charge from anions to cations, so they compare only between sites with like neighbours, and to about 0.03 electron. A positive imbalance makes Vzz more positive, but uneven p orbitals, which aren't counted, often outweigh it.", "The gradient at Ir1 and Ir2 is less sure than the known error says.", "At Mg, B1, B2 and B3, a coarser mesh of k-points may change the gradient by up to a quarter, or by 0.04 × 10²¹ V/m² where it is small.", "Where the asymmetry is near 1, Vzz's sign and axis say little."]}, "run_times": {"this_property": ["r²SCAN single point with electric field gradients (16 atoms, 1,176 k-points): 62 s on 4 vCPUs (Intel Xeon).", "r²SCAN single point with electric field gradients on a coarser k-mesh as a check (16 atoms, 625 k-points): 41 s on 4 vCPUs (Intel Xeon).", "r²SCAN single point (16 atoms, 625 k-points): 14 s on 16 vCPUs (AMD EPYC).", "Together these used 11 vCPU-minutes."]}}